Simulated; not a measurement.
{"material": "amorphous Al₂SiO₅", "defect": "P in place of Si", "method": "These results are calculated by density functional theory, in the hybrid HSE06 unless a key names another functional. The film is modelled by 6 periodic cells, with no surface, which were chosen from 8 for a low energy, a wide gap and few dangling bonds. First the learned potential PET-MAD-S 1.6 quenched them from the melt at about 70 K/ps, with springs to keep hot anions from pairing. r²SCAN then aged each by keeping whichever of over 100 local disturbances lowered it, and r²SCAN+rVV10 relaxed it to zero stress. Plain r²SCAN then relaxed its atoms once more. Each site is a random Si atom of a cell. The film only relaxes about the defect, and isn't melted or annealed with it, so an impurity that was there during growth may be bonded otherwise. Our plane-wave PAW DFT code relaxed each charge at fixed volume and spin, first in r²SCAN (500 eV) from distorted starts and from the neighbouring charges' structures, and then in HSE06 (450 eV) from the best of those, at the k-point (¼, ¼, ¼), with Γ too for the band edges. Spin–orbit coupling and zero-point motion are left out. Charged cells have Kumagai and Oba's correction, and vertical levels that of Gake et al., both in our own code, with the film's dielectric constants from perturbation theory in r²SCAN, at Γ in one to three of its cells.", "known_error": "In our tests, mostly on vacancies, H and main-group guests in oxides and nitrides, a site's thermodynamic level in HSE06 moved by 0.05 eV in VASP at the same structures (root mean square), by 0.2 in a cell four times as large, and by 0.2 with 60% more starts, which moved a mean of six sites by 0.1. Most hardly moved, and a few by 1 eV or more. Those starts moved HSE06's vertical levels by 0.4 eV, and formation energies in both HSE06 and r²SCAN by 0.2, apart from two sites in Si₃N₄. Where we compared them, HSE06's gaps of such cells lay from about 1.5 eV under measured ones (SiO₂ and AlN) to about 1 over (Nb₂O₅), so whether a level near an edge is in a real film's gap isn't settled.", "check_against_measurements": "In HSE06, eleven vertical levels in amorphous oxides were 0.9 eV from measured absorption, photoemission and detrapping energies (root mean square), which misses our bar of 0.6, though an absorption also has the attraction that these leave out. The error in a change was 1.2 eV, against 2.1 for predicting none. HSE06's thermodynamic levels in two silicate glasses failed against redox potentials in melts: under 80% of pairs were in order, and changes were worse than predicting none. A melt compensates each charge and these cells don't, and the errors follow the defect's charge, by about 1 eV for each unit.", "warnings": ["Some of these results are doubtful; see the notes after them."], "definitions": "A level is the Fermi level at which two relaxed charges are equal in energy, whatever barrier lies between them. A vertical level keeps the atoms of its first charge, and has no attraction between electron and hole. Each method's edges are its own highest filled and lowest empty levels of the same cell with nothing added. They can be tail states, and they and the film's own traps can lie on the miscoordinated atoms that a fast quench leaves. U is the level at which a charge gains an electron less that at which it loses one. It is given only at sites where every carrier is on or beside the defect, and the spin on the P changes in both steps with no bond between anions made or broken, so its mean needn't be the difference of the mean levels. A carrier counts as spread if under about half of it lies in a sphere of 15 atoms' volume. So small a cell can't hold a shallow, hydrogen-like state. A state with no unpaired electron is spin-restricted. Each method has its own state of each charge, which is the lowest that it found, except that one with a spread carrier has to be 0.7 eV lower to count, and one with a carrier trapped elsewhere 0.5 eV. Charges that weren't tried can be lower, as the film itself can trap further carriers. A bond is any contact within 0.45 Å of the covalent radii's sum that no third atom bridges at over 80°. Formation energies have the Fermi level at the method's own valence edge, and exchange atoms with black P and Si. They leave out what the glass itself gained, where undoing the defect shows a gain. If the P held all the change, its formal valence would be the charge plus 4. An atom's spin or share is that in its Voronoi cell.", "charges_tried": ["+1", "0", "−1"], "site": "4 of 6", "place_angstrom": [7.41, 10.44, 10.08], "bonds_of_the_Si_that_was_there_in_r2scan": "O at 1.58, O at 1.59, O at 1.60, O at 1.82 Å", "the_host_cells_atoms_by_number_of_bonds_in_r2scan": {"Al": {"4": 18, "5": 10}, "O": {"2": 32, "3": 38}, "Si": {"4": 14}}, "structure_before_relaxing_made_from_the_r2scan_host": {"lattice_angstrom": [[10.926, -0.213, -0.21], [-0.213, 11.129, -0.059], [-0.21, -0.06, 11.373]], "positions_angstrom": {"Al1": [10.0, 1.47, 10.23], "Al2": [3.69, 10.87, 7.32], "Al3": [9.95, 1.62, 2.02], "Al4": [9.82, 5.96, 1.42], "Al5": [5.88, 5.99, 9.34], "Al6": [1.77, 3.12, 2.97], "Al7": [2.98, 7.51, 5.76], "Al8": [1.18, 3.18, 8.48], "Al9": [6.6, 6.09, 1.2], "Al10": [0.77, 9.32, 4.86], "Al11": [3.62, 2.87, 5.67], "Al12": [2.98, 0.71, 4.6], "Al13": [1.22, 1.07, 0.78], "Al14": [10.4, 7.32, 9.22], "Al15": [5.35, 3.77, 0.96], "Al16": [4.93, 5.33, 3.99], "Al17": [-0.33, 4.64, 10.4], "Al18": [6.81, 1.08, 1.18], "Al19": [8.68, 5.69, 7.91], "Al20": [7.74, 8.17, 2.34], "Al21": [1.74, 6.27, 3.67], "Al22": [2.37, 0.58, 9.77], "Al23": [8.44, 3.48, 0.31], "Al24": [7.26, 8.4, 8.08], "Al25": [7.61, 3.24, 8.7], "Al26": [5.52, 8.25, 11.41], "Al27": [3.51, 3.66, 9.93], "Al28": [5.66, 2.2, 3.63], "O29": [5.34, 9.38, 4.23], "O30": [8.39, 2.62, 10.13], "O31": [2.82, 9.08, 6.75], "O32": [9.15, 1.38, 6.06], "O33": [2.52, 2.31, 9.28], "O34": [1.54, 7.72, 4.74], "O35": [0.38, 2.98, 6.96], "O36": [2.25, 2.08, 1.72], "O37": [2.45, 2.41, 4.42], "O38": [8.39, 6.2, 6.28], "O39": [10.24, 5.56, 8.85], "O40": [7.21, 1.9, 4.26], "O41": [5.42, 5.12, 2.27], "O42": [2.62, 6.77, 0.73], "O43": [5.22, 10.34, 6.67], "O44": [9.47, 3.7, 5.05], "O45": [3.12, 6.6, 7.2], "O46": [8.81, 3.63, 7.47], "O47": [6.91, 8.36, 6.22], "O48": [1.99, 10.75, 8.23], "O49": [2.98, 0.13, 0.08], "O50": [5.92, 7.44, 8.49], "O51": [1.88, 10.49, 4.3], "O52": [1.28, 4.69, 0.01], "O53": [6.09, 6.08, 5.01], "O54": [2.08, 4.69, 8.91], "O55": [3.59, 1.15, 6.25], "O56": [0.25, 9.55, 6.5], "O57": [8.29, 6.78, 1.36], "O58": [5.67, 6.51, 10.99], "O59": [0.54, 6.9, 2.2], "O60": [9.47, 4.91, 2.76], "O61": [1.68, 9.13, 0.89], "O62": [0.85, 8.37, 8.78], "O63": [3.99, 8.98, 11.11], "O64": [0.04, 0.26, 2.01], "O65": [6.2, 10.88, 2.12], "O66": [6.89, 9.19, 10.92], "O67": [9.0, 0.02, 10.45], "O68": [-0.01, 2.99, 3.23], "O69": [3.73, 9.89, 2.17], "O70": [4.34, 0.44, 9.05], "O71": [3.47, 6.31, 4.38], "O72": [5.65, 2.29, 1.85], "O73": [9.34, 0.54, 3.49], "O74": [4.63, 0.71, 3.82], "O75": [8.29, 2.04, 1.42], "O76": [6.45, 0.58, 10.73], "O77": [9.64, 4.75, 0.12], "O78": [10.66, 2.08, 0.48], "O79": [7.29, 4.99, 8.88], "O80": [7.94, 7.64, 3.97], "O81": [6.95, 4.37, 0.49], "O82": [-0.22, 7.35, 11.19], "O83": [8.76, 7.52, 8.55], "O84": [-0.18, 3.1, 9.56], "O85": [0.68, 0.74, 10.4], "O86": [4.88, 2.62, 10.56], "O87": [8.56, 9.61, 1.85], "O88": [3.31, 4.0, 6.83], "O89": [7.45, 10.6, 5.13], "O90": [3.81, 4.4, 0.23], "O91": [4.84, 3.52, 4.49], "O92": [6.32, 2.11, 8.43], "O93": [10.36, 9.16, 3.6], "O94": [4.47, 4.92, 8.95], "O95": [2.35, 4.79, 2.47], "O96": [0.8, 5.05, 4.48], "O97": [7.27, 10.08, 8.53], "O98": [6.11, 7.85, 1.74], "Si99": [10.36, 4.15, 3.81], "Si100": [6.18, 9.73, 5.6], "Si101": [4.96, 10.42, 3.03], "Si102": [5.49, 1.43, 9.61], "Si103": [7.39, 6.96, 5.29], "Si104": [1.37, 9.35, 7.61], "Si105": [8.31, 0.87, 4.78], "Si106": [9.75, 2.86, 6.38], "Si107": [3.23, 5.19, 7.86], "Si108": [9.76, 10.24, 2.66], "Si109": [2.5, 5.15, 0.87], "Si110": [3.16, 9.81, 0.66], "Si111": [1.21, 7.61, 0.85], "P112": [7.41, 10.44, 10.08]}}, "gap_in_hse06_ev": 5.76, "gap_in_r2scan_ev": 4.61, "levels": [{"charges": "+1/0", "above_valence_edge_in_hse06_ev": 4.11, "below_conduction_edge_in_hse06_ev": 1.64, "above_valence_edge_in_r2scan_ev": 3.16}, {"charges": "0/−1", "above_valence_edge_in_hse06_ev": 3.58, "below_conduction_edge_in_hse06_ev": 2.18, "above_valence_edge_in_r2scan_ev": 2.74}, {"charges": "+1/−1", "above_valence_edge_in_hse06_ev": 3.85, "below_conduction_edge_in_hse06_ev": 1.91, "above_valence_edge_in_r2scan_ev": 2.95}], "vertical_levels": [{"from_charge": "0", "to_charge": "+1", "above_valence_edge_in_hse06_ev": 0.78, "below_conduction_edge_in_hse06_ev": 4.97}, {"from_charge": "0", "to_charge": "−1", "above_valence_edge_in_hse06_ev": 5.79, "below_conduction_edge_in_hse06_ev": -0.03, "notes_on_hse06": ["Here it lies within the conduction band."]}, {"from_charge": "−1", "to_charge": "0", "above_valence_edge_in_hse06_ev": 1.31, "below_conduction_edge_in_hse06_ev": 4.45}], "u_by_charge_in_hse06_ev": {"0": -0.54}, "states_in_hse06": [{"charge": "+1", "unpaired_electrons": 0, "lowest_of_the_charges_tried_at_fermi_levels": "below 3.85 eV", "formation_energy_in_r2scan_ev": -0.23, "correction_included_in_hse06_ev": 0.29, "bonds_of_the_added_P": "O at 1.50, O at 1.51, O at 1.52, O at 1.68 Å", "unpaired_electrons_tried_in_either_method": [0], "starts": {"HSE06": 1, "r²SCAN": 8}, "largest_force_ev_per_angstrom": 0.026}, {"charge": "0", "unpaired_electrons": 1, "carriers": "on or beside the defect", "formation_energy_in_r2scan_ev": 2.93, "bonds_of_the_added_P": "O at 1.53, O at 1.54, O at 1.55 Å", "atoms_with_most_spin": [{"atom": "P112", "spin": 0.54}, {"atom": "O97", "spin": 0.11, "from_the_added_atom_angstrom": 1.5, "bonds": "P at 1.54, Al at 1.75 Å"}], "unpaired_electrons_tried_in_either_method": [1], "starts": {"HSE06": 1, "r²SCAN": 15}, "largest_force_ev_per_angstrom": 0.014, "relaxed_positions_of_atoms_that_moved_over_0.15_angstrom": {"Al14": [10.52, 7.19, 9.18], "Al18": [6.8, 1.15, 1.31], "Al24": [7.46, 8.13, 7.86], "Al26": [5.61, 8.34, 11.27], "O39": [10.31, 5.43, 8.85], "O50": [6.04, 7.37, 8.38], "O65": [6.26, 10.95, 2.3], "O66": [6.95, 9.29, 10.56], "O67": [8.94, -0.03, 10.19], "O76": [6.26, 0.77, 11.02], "O83": [8.89, 7.34, 8.52], "O97": [7.78, 9.81, 8.24], "O98": [6.19, 7.95, 1.59], "Si102": [5.49, 1.44, 9.78], "P112": [7.46, 10.4, 9.62]}}, {"charge": "−1", "unpaired_electrons": 0, "carriers": "on or beside the defect", "lowest_of_the_charges_tried_at_fermi_levels": "above 3.85 eV", "formation_energy_in_r2scan_ev": 5.67, "correction_included_in_hse06_ev": 0.24, "bonds_of_the_added_P": "O at 1.56, O at 1.60, O at 1.60 Å", "other_minima": [{"uncorrected_energy_over_this_in_hse06_ev": 0.07, "unpaired_electrons": 0}], "unpaired_electrons_tried_in_either_method": [0, 2], "starts": {"HSE06": 2, "r²SCAN": 20}, "largest_force_ev_per_angstrom": 0.043, "relaxed_positions_of_atoms_that_moved_over_0.15_angstrom": {"Al14": [10.16, 7.51, 9.34], "Al24": [7.23, 8.27, 7.94], "Al26": [5.73, 8.34, 11.26], "O60": [9.59, 5.03, 2.78], "O62": [0.72, 8.41, 8.84], "O63": [4.15, 9.05, 11.07], "O65": [6.28, 10.94, 2.26], "O66": [7.2, 9.14, 10.71], "O76": [6.26, 0.69, 10.95], "O83": [8.62, 7.31, 8.42], "O97": [7.8, 9.83, 8.45], "O98": [6.19, 7.93, 1.61], "P112": [8.47, 9.66, 9.89]}}], "notes_on_the_results": {"warnings": ["HSE06 often shares a hole between two O in silica, as at five of our six sites of Al there, where spin resonance finds it on one."]}}